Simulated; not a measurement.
{"formula": "Ti5Ir4Zn", "space_group": "P4/mmm", "property": "optical response and colour of a metal", "method": {"name": "r²SCAN", "program": "dft", "known_error": "In our tests on 21 metals, its reflectance near 633 nm missed the measured one by 4 percentage points in the median, but by 19 to 28 in copper, TiN and AuAl₂, and in an earlier test by 38 in VN."}, "notes": ["The spectrum is that of independent particles, without local fields or spin–orbit coupling. The free electrons' damping isn't calculated, but taken as 0.1 eV. The transitions between bands are smeared by 0.1 eV, and their lifetimes, which would smooth peaks and dips, are left out.", "A reflectance is a flat surface's at normal incidence, and the colour is that of its mirror reflection in daylight. They and ε are means over polarisations. The film is free-standing and has that mean ε, and the sunlight is AM1.5G. The sphere is far smaller than the wavelength, and a value for a range is a mean over photon energy. The dip is the lowest clear local minimum from 390 to 750 nm, and its place is only rough.", "The lowest plasmon is taken as the first energy at which ε₁ rises through zero with an ε₂ under 2, or under 5 if that zero is sharp. The strongest peak of energy loss can lie far higher. Over 8 eV ε₁ often grazes zero, so the plasmon can be many eV wide, and another zero could have counted. Its energy hasn't been tested against measurement."], "structure": {"cell": {"a": 3.184, "c": 14.773}, "sites": [["Ti", "1a", 0, 0, 0], ["Ti", "2g", 0, 0, 0.1983], ["Ti", "2g", 0, 0, 0.3974], ["Ir", "2h", 0.5, 0.5, 0.0993], ["Ir", "2h", 0.5, 0.5, 0.2988], ["Zn", "1d", 0.5, 0.5, 0.5]], "relaxed_in": "r²SCAN", "starting_structure": "a calculated one from the Alexandria database"}, "values": {"unscreened_plasma_energy_of_free_electrons_eV": 4.84, "least_unscreened_plasma_energy_over_polarisations_eV": 2.71, "polarisation_of_plasmon_and_onset": "across c", "lowest_plasmon_eV": 13.18, "interband_onset_eV": null, "reflectance_percent": {"450 nm": 48, "550 nm": 46, "633 nm": 47, "650 nm": 47}, "permittivity_at_633_nm": {"ε1": 5.1, "ε2": 16}, "dip_in_reflectance": {"wavelength_nm": 480, "reflectance_percent": 46}, "interband_ε2": {"0.5 eV": 76, "0.75 eV": 47, "1 eV": 28, "1.25 eV": 22, "1.5 eV": 17, "2 eV": 16, "3 eV": 19, "5 eV": 14}, "colour_CIELAB": {"L*": 74, "a*": 1, "b*": -1, "C*": 2}, "sunlight_absorbed_by_an_opaque_piece_percent": 42, "daylight_through_a_10_nm_film_percent": 25, "width_of_hyperbolic_range_eV": 0.0, "absorption_of_a_small_sphere_in_water_um2_per_um3": {"400 to 700 nm": 11, "700 to 1350 nm": 6.3}, "mean_interband_ε2_from_800_to_2500_nm": 34}, "ground_state": {"method": "r²SCAN", "program": "dft", "energy_above_hull_meV_per_atom": 80, "magnetic_order": "none"}, "notes_on_the_results": {"notes": ["The free electrons' plasma energy is 4.84 eV (5.6 across c and 2.7 along c). The plasmon is given for light polarised across c, where the crystal conducts best. That polarisation's ε₁ first rises through zero at 1.85 eV, but with an ε₂ of 14 that is too damped to count as a plasmon. The lowest zero that is sharp, or has little loss, is the plasmon at 13.18 eV.", "Up to 8 eV, the mean ε₂ of the transitions between bands has a local peak of 21 at 3.6 eV. For light polarised across c, the ε₂ of the transitions between bands is already over 1 at 0.3 eV, the lowest energy that is looked at, so no onset is given. A clear window, in which it stays under 1 just above the plasmon, is looked for only where the plasmon lies under 5 eV.", "At 633 nm, depending on the polarisation, it reflects 45% across c and 50% along c, a contrast of 4 points by the unrounded values.", "The absorption of a small sphere of it in water has no strong, clear peak between 0.5 and 5 eV, but rises to 36 μm² per μm³ by 5 eV. The sphere's plasmon needs ε₁ near −3.5 and a small ε₂.", "From 1.31 eV to 1.84 eV, ε₁ is negative for one polarisation and positive for another, and that is the widest of several such stretches. But to count as hyperbolic it has to be larger in size than ε₂ in both, and no such range is 0.05 eV wide. Within that stretch it comes nearest at 1.48 eV, where ε is −9.1 + 16i across c and 8.2 + 21i along c."]}, "run_times": {"this_property": ["r²SCAN single point with independent-particle optics (10 atoms, 392 k-points, 167 bands, k·p interpolation between the k-points): 2.1 min on 4 vCPUs (AMD EPYC)."]}}